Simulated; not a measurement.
{"formula": "Sm3Ru2Ge4", "space_group": "C2/m", "property": "optical response and colour of a metal", "method": {"name": "r²SCAN", "program": "our DFT code", "known_error": "In our tests on 21 metals, its reflectance near 633 nm missed the measured one by 4 percentage points in the median, but by 19 to 28 in copper, TiN and AuAl₂, and in an earlier test by 38 in VN."}, "notes": ["The spectrum is that of independent particles, without local fields or spin–orbit coupling. The free electrons' damping isn't calculated, but taken as 0.1 eV. The transitions between bands are smeared by 0.1 eV, and their lifetimes, which would smooth peaks and dips, are left out.", "A reflectance is a flat surface's at normal incidence, and the colour is that of its mirror reflection in daylight. They and ε are means over polarisations. The film is free-standing and has that mean ε, and the sunlight is AM1.5G. The sphere is far smaller than the wavelength, and a value for a range is a mean over photon energy.", "The 4f electrons of Sm are held in the core, so every transition from or to them is missing.", "The lowest plasmon is taken as the first energy at which ε₁ rises through zero with an ε₂ under 2, or under 5 if that zero is sharp. The strongest peak of energy loss can lie far higher. Over 8 eV ε₁ often grazes zero, so the plasmon can be many eV wide, and another zero could have counted. Its energy hasn't been tested against measurement.", "The remaining notes are on the crystal's structure and ground state.", "Sm is calculated as trivalent, with its 4f electrons held in the core, so their moment and levels are left out. Its PAW file is pslibrary's, regenerated with an added f projector that was set by agreement with VASP."], "structure": {"cell": {"a": 10.961, "b": 4.334, "c": 8.266, "beta": 109.23}, "sites": [["Sm", "2a", 0, 0, 0], ["Sm", "4i", 0.38, 0, 0.3033], ["Ru", "4i", 0.3144, 0, 0.6389], ["Ge", "4i", 0.1003, 0, 0.4028], ["Ge", "4i", 0.2876, 0, 0.9195]], "relaxed_in": "r²SCAN", "starting_structure": "a calculated one from the Materials Project"}, "values": {"unscreened_plasma_energy_of_free_electrons_eV": 2.79, "least_unscreened_plasma_energy_over_polarisations_eV": 1.97, "polarisation_of_plasmon_and_onset": "in the direction in which the crystal conducts best", "lowest_plasmon_eV": 15.96, "interband_onset_eV": null, "reflectance_percent": {"450 nm": 44, "550 nm": 45, "633 nm": 47, "650 nm": 47}, "permittivity_at_633_nm": {"ε1": 3.7, "ε2": 15}, "interband_ε2": {"0.5 eV": 43, "0.75 eV": 42, "1 eV": 33, "1.25 eV": 25, "1.5 eV": 20, "2 eV": 15, "3 eV": 13, "5 eV": 9.8}, "colour_CIELAB": {"L*": 73, "a*": 0, "b*": 1, "C*": 1}, "sunlight_absorbed_by_an_opaque_piece_percent": 48, "daylight_through_a_10_nm_film_percent": 29, "width_of_hyperbolic_range_eV": 0.0, "absorption_of_a_small_sphere_in_water_um2_per_um3": {"400 to 700 nm": 15, "700 to 1350 nm": 6.4}, "mean_interband_ε2_from_800_to_2500_nm": 32}, "ground_state": {"method": "r²SCAN", "program": "our DFT code", "energy_above_hull_meV_per_atom": 19, "magnetic_order_without_4f_moments": "none"}, "notes_on_the_results": {"notes": ["The free electrons' plasma energy is 2.79 eV (3.2 at 15° from a, 3.0 along b and 2.0 at 35° from c). The plasmon is given for light polarised in the direction in which the crystal conducts best. That polarisation's ε₁ first rises through zero at 1.51 eV, but with an ε₂ of 13 that is too damped to count as a plasmon. The lowest zero that is sharp, or has little loss, is the plasmon at 15.96 eV.", "For light polarised in the direction in which the crystal conducts best, the ε₂ of the transitions between bands is already over 1 at 0.3 eV, the lowest energy that is looked at, so no onset is given. A clear window, in which it stays under 1 just above the plasmon, is looked for only where the plasmon lies under 5 eV.", "At 633 nm, by axis, ε is 0.02 + 15i along b, 2.0 + 19i at 6° from c and 9.1 + 12i nearly perpendicular to the bc plane. Depending on the polarisation, the reflectance runs from 39 to 52%, a contrast of 13 points.", "The absorption of a small sphere of it in water has no strong, clear peak between 0.5 and 5 eV, but rises to 46 μm² per μm³ by 5 eV. The sphere's plasmon needs ε₁ near −3.5 and a small ε₂.", "From 0.3 eV, the lowest energy that is looked at, to 1.51 eV, ε₁ is negative for one polarisation and positive for another, and that is the widest of several such stretches. But to count as hyperbolic it has to be larger in size than ε₂ in both, and no such range is 0.05 eV wide. Within that stretch it comes nearest at 0.40 eV, where ε is −32 + 68i along a and 20 + 41i perpendicular to the ab plane."]}, "run_times": {"this_property": ["Our DFT code, r²SCAN single point with independent-particle optics (9 atoms, 384 k-points, 79 empty bands): 14 min on 16 vCPUs (AMD EPYC)."]}}